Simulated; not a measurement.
{"formula": "Ca3Ir4Si4", "space_group": "I-43m", "property": "surface energy and work function", "of": {"face": "(1 1 0)", "termination": "half a plane of Ca, with Si at 0.70 Å beneath it as cut"}, "method": {"name": "r²SCAN on a slab", "program": "dft", "known_error": "In our r²SCAN tests, work functions were 0.2 eV too low on average and up to 0.7 (37 faces of 16 crystals), and five elements' mean surface energies within 21% of measurement; compounds' are untested."}, "notes": ["The surface stress is rough: in our test on one face of a metal, it went from 0.8 to 1.9 N/m with the mesh and the thickness.", "The cut leaves half of one plane on each side, and a face that ends in a whole plane can have very different values.", "The cut breaks 10.3 Ca–Ca (3.71 Å), 10.3 Ca–Ir (3.05 Å), 10.3 Ca–Si (3.04 Å) and 5.1 Ir–Si (2.28 Å) bonds per nm², besides 15.4 Ca–Si (3.59 Å) contacts, for the two new faces together.", "The slab is bare and stoichiometric. A learned potential (PET-OMat) chose its cut and starting positions, from which r²SCAN relaxed it. A reconstruction may have been missed, and no other thickness was tried.", "The values leave out spin–orbit coupling."], "structure": {"cell": {"a": 7.421}, "sites": [["Ca", "6b", 0, 0.5, 0.5], ["Ir", "8c", 0.139, 0.139, 0.139], ["Si", "8c", 0.3167, 0.3167, 0.3167]], "relaxed_in": "r²SCAN", "starting_structure": "a measured one from the Crystallography Open Database", "slab": {"atoms": 44, "thickness_A": 10.5, "surface_cell": {"a": 7.42, "b": 10.5, "gamma": 90.0}}}, "values": {"surface_energy_J_per_m2": 1.63, "work_function_eV": 3.15, "tensile_surface_stress_averaged_over_directions_N_per_m": 1.0, "outer_atoms_move_out_from_slab_middle_A": {"Ca": -0.28}}, "ground_state": {"method": "r²SCAN", "program": "dft", "energy_above_hull_meV_per_atom": 0, "magnetic_order": "none"}, "notes_on_the_results": {"notes": ["Another cut of this face gives 1.53 J/m², as the mean of its two sides."]}, "run_times": {"this_property": ["The learned potential PET-OMat, first guess at the structure, which DFT may not use (11 atoms): 12 s on 4 vCPUs (AMD EPYC).", "The learned potential PET-OMat, screening and relaxations of candidate slabs, 3 runs (at most 112 atoms): from 48 s (1 face) to 5.7 min (7 faces) on 16 vCPUs (AMD EPYC), summing to 8.2 min.", "r²SCAN relaxation in a fixed cell, 6 runs (cell with vacuum): from 30 s (33 atoms, 25 k-points, 5 steps) to 3.6 min (66 atoms, 15 k-points, 5 steps) on 16 vCPUs (AMD EPYC), summing to 10 min.", "r²SCAN single point, 9 runs: from 29 s (22 atoms, 81 k-points, cell with vacuum) to 4.2 min (66 atoms, 32 k-points, cell with vacuum) on 16 vCPUs (AMD EPYC), summing to 16 min.", "r²SCAN single point, 2 runs (11 atoms): 4.4 min (1,152 k-points) and 4.5 min (1,053 k-points) on 4 vCPUs (AMD EPYC).", "Together these used 9.9 vCPU-hours.", "These runs were for 6 cuts of its faces together."]}}